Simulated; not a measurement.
{"formula": "PbFeMo2O8", "space_group": "C2/m", "property": "Bader charges", "method": {"name": "r²SCAN+U (U = 2.5 eV on Fe and 2.7 eV on Mo), with Bader's analysis of the density", "program": "our DFT code", "known_error": "In our tests on over 100 crystals, our DFT code's and VASP's mean charges of an element differed by 0.01 e in the median, and by about 0.3 e at most, in perchlorates, where our DFT code's match a calculation with all the electrons."}, "notes": ["Sites are numbered by element in the order of the structure's list, and are given only where an element's atoms differ by 0.05 e or more.", "A Bader charge is not an oxidation state: in a salt it's usually smaller, and in an alloy it also counts how the atoms share the space.", "Our own script averages the atoms' charges, and gives any maximum of the density on a bond between two like atoms of a non-metal or metalloid to those atoms.", "The values leave out spin–orbit coupling.", "The remaining notes are on the crystal's structure and ground state.", "In our tests on oxides, the gap in r²SCAN with a U missed measured ones by 0.5 eV on average, and was about as often too wide as too narrow.", "With spin–orbit coupling a gap in r²SCAN+U is usually too narrow, so it needn't be nearer the real one than the gap without.", "r²SCAN+U can choose the wrong magnetic order, or give one to a crystal that really has none.", "With a U, an order of the d orbitals can distort a crystal far more than it really does."], "caution": "The crystal's structure or ground state is in some doubt; see the notes after the results.", "structure": {"cell": {"a": 10.018, "b": 5.81, "c": 6.661, "beta": 90.72}, "sites": [["Pb", "2a", 0, 0, 0], ["Fe", "2c", 0, 0, 0.5], ["Mo", "4i", 0.3348, 0, 0.2255], ["O", "4i", 0.1656, 0, 0.3036], ["O", "4i", 0.3325, 0, 0.9654], ["O", "8j", 0.0796, 0.2456, 0.6959]], "relaxed_in": "r²SCAN+U (U = 2.5 eV on Fe and 2.7 eV on Mo)", "starting_structure": "a calculated one from the Alexandria database"}, "values": {"mean_charges_e": {"Pb": 1.55, "Fe": 1.6, "Mo": 2.75, "O": -1.08}, "charges_of_unlike_sites_e": {"O1": -1.1, "O2": -0.99, "O3": -1.12}, "mean_basin_volumes_Å3": {"Pb": 21.3, "Fe": 9.3, "Mo": 11.1, "O": 17.0}}, "ground_state": {"method": "r²SCAN+U", "program": "our DFT code", "energy_above_hull_meV_per_atom": 62, "magnetic_order": "ferromagnetic", "kind_of_order_is_decided_in_this_method": false}, "notes_on_the_results": {"notes": ["The basins leave out 3% of the cell, where the density is under 0.001 electrons per bohr³.", "The remaining notes are on the crystal's structure and ground state.", "The crystal's relaxation began in space group P-3m1 with 12 atoms in the primitive cell, and didn't keep that symmetry.", "The magnetic order is undecided, since the lowest states are too close to rank with confidence.", "The gap depends on the order: in r²SCAN+U and on the same k-points, another state, with opposed spins and no net moment, has a gap that is 0.07 eV wider."]}, "run_times": {"this_property": ["Our DFT code, r²SCAN+U single point with Bader charges (12 atoms, 240 k-points, spin-polarised): 30 s on 16 vCPUs (Intel Xeon)."]}}